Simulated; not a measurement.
{"formula": "LaPt", "space_group": "Cmcm", "property": "optical response and colour of a metal", "method": {"name": "r²SCAN", "program": "dft", "known_error": "In our tests on 21 metals, its reflectance near 633 nm missed the measured one by 4 percentage points in the median, but by 19 to 28 in copper, TiN and AuAl₂, and in an earlier test by 38 in VN."}, "notes": ["The spectrum is that of independent particles, without local fields or spin–orbit coupling. The free electrons' damping isn't calculated, but taken as 0.1 eV. The transitions between bands are smeared by 0.1 eV, and their lifetimes, which would smooth peaks and dips, are left out.", "A reflectance is a flat surface's at normal incidence, and the colour is that of its mirror reflection in daylight. They and ε are means over polarisations. The film is free-standing and has that mean ε, and the sunlight is AM1.5G. The sphere is far smaller than the wavelength, and a value for a range is a mean over photon energy. The dip is the lowest clear local minimum from 390 to 750 nm, and its place is only rough.", "r²SCAN misplaces the f levels of La, so the transitions from or to them are unreliable.", "The lowest plasmon is taken as the first energy at which ε₁ rises through zero with an ε₂ under 2, or under 5 if that zero is sharp. The strongest peak of energy loss can lie far higher. Over 8 eV ε₁ often grazes zero, so the plasmon can be many eV wide, and another zero could have counted. Its energy hasn't been tested against measurement."], "structure": {"cell": {"a": 3.988, "b": 11.177, "c": 4.541}, "sites": [["La", "4c", 0, 0.1352, 0.25], ["Pt", "4c", 0, 0.4081, 0.25]], "relaxed_in": "r²SCAN", "starting_structure": "a calculated one from the Materials Project"}, "values": {"unscreened_plasma_energy_of_free_electrons_eV": 5.31, "least_unscreened_plasma_energy_over_polarisations_eV": 4.58, "polarisation_of_plasmon_and_onset": "along c", "lowest_plasmon_eV": 11.22, "interband_onset_eV": null, "reflectance_percent": {"450 nm": 46, "550 nm": 42, "633 nm": 40, "650 nm": 39}, "permittivity_at_633_nm": {"ε1": 6.1, "ε2": 12}, "dip_in_reflectance": {"wavelength_nm": 730, "reflectance_percent": 37}, "interband_ε2": {"0.5 eV": 30, "0.75 eV": 18, "1 eV": 13, "1.25 eV": 9.4, "1.5 eV": 7.6, "2 eV": 12, "3 eV": 15, "5 eV": 9.1}, "colour_CIELAB": {"L*": 71, "a*": 1, "b*": -5, "C*": 5}, "sunlight_absorbed_by_an_opaque_piece_percent": 47, "daylight_through_a_10_nm_film_percent": 32, "width_of_hyperbolic_range_eV": 0.0, "absorption_of_a_small_sphere_in_water_um2_per_um3": {"400 to 700 nm": 14, "700 to 1350 nm": 11}, "mean_interband_ε2_from_800_to_2500_nm": 14}, "ground_state": {"method": "r²SCAN", "program": "dft", "energy_above_hull_meV_per_atom": 0, "magnetic_order": "none"}, "notes_on_the_results": {"notes": ["The free electrons' plasma energy is 5.31 eV (5.2 along a, 4.6 along b and 6.0 along c). The plasmon is given for light polarised along c, where the crystal conducts best. That polarisation's ε₁ first rises through zero at 1.60 eV, but with an ε₂ of 6.5 that is too damped to count as a plasmon. The lowest zero that is sharp, or has little loss, is the plasmon at 11.22 eV.", "Up to 8 eV, the mean ε₂ of the transitions between bands has a local peak of 15 at 2.8 eV. For light polarised along c, the ε₂ of the transitions between bands is already over 1 at 0.3 eV, the lowest energy that is looked at, so no onset is given. A clear window, in which it stays under 1 just above the plasmon, is looked for only where the plasmon lies under 5 eV.", "At 633 nm, depending on the polarisation, it reflects 39% along a, 43% along b and 38% along c, a contrast of 5 points.", "Between 0.5 and 5 eV, a small sphere of it in water absorbs with its most prominent peak at 1.52 eV, where its cross-section for each volume is 17 μm² per μm³ and ε is −2.6 + 6.3i for the polarisation that absorbs most. By 5 eV that cross-section has risen further, to 56. The sphere's plasmon needs ε₁ near −3.5 and a small ε₂.", "From 3.73 eV to 4.27 eV, ε₁ is negative for one polarisation and positive for another, and that is the widest of several such stretches. But to count as hyperbolic it has to be larger in size than ε₂ in both, and no such range is 0.05 eV wide. Within that stretch it comes nearest at 4.04 eV, where ε is 1.4 + 11i along a, −1.0 + 10i along b and −0.52 + 11i along c."]}, "run_times": {"this_property": ["r²SCAN single point with independent-particle optics (4 atoms, 576 k-points, 63 empty bands): 4.2 min on 4 vCPUs (AMD EPYC)."]}}